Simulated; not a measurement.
{"formula": "Y2O3", "space_group": "Ia-3", "property": "point defect", "of": {"defect": "Be on Y's site", "site": ["Y", "8a", 0, 0, 0]}, "method": {"name": "r²SCAN supercell at one k-point, searched from several starting structures in PBEsol, corrected for its size, and set against HSE06's band edges, with the energies of the states that are stable or nearly so from a larger supercell of 160 atoms", "program": "VASP 6.6.1, with our DFT code for the band edges and the permittivity, and pydefect 0.10.1 for the correction", "known_error": "Twenty-four acceptors' levels were 0.26 eV from measured ones on average, and mostly too deep, and localised holes were up to 0.8 eV too deep; formation energies were 0.5 eV off for Schottky and Frenkel pairs, nearly all in halides, and a like calculation of neutral oxygen vacancies was 0.8 eV off; those tests had no larger supercell, with which 21 acceptors' error fell from 0.22 to 0.16 eV."}, "notes": ["The remaining notes are on the crystal's structure and ground state.", "The gap in r²SCAN is typically 20 to 30% too narrow, by our tests."], "caution": "Some of these results are doubtful; see the notes after them.", "values": {"host_band_gap_eV": 5.65, "stable_charges": null, "transition_levels": [{"charges": "+3/+2", "above_valence_band_eV": 0.72, "below_conduction_band_eV": 4.93}, {"charges": "+2/+1", "above_valence_band_eV": null, "below_conduction_band_eV": null}, {"charges": "+1/0", "above_valence_band_eV": null, "below_conduction_band_eV": null}, {"charges": "0/-1", "above_valence_band_eV": 1.53, "below_conduction_band_eV": 4.12, "kind": "hole localised at the defect"}], "formation_energy_with_fermi_level_at_valence_band_top_eV": {"+3": 1.16, "+2": 1.88, "+1": null, "0": 3.65, "-1": 5.18}, "formation_energy_with_fermi_level_in_mid_gap_eV": 2.36, "growth_for_these_energies": {"favours_the_defect": "most", "chemical_potentials_from_elements_at_0_K_eV": {"Be": -4.86, "Y": -8.03}, "in_equilibrium_with": ["O₂ gas at 1000 K and 1 bar", "solid BeO from the Materials Project"]}, "unpaired_electrons": {"+3": 0, "+2": 1, "+1": 0, "0": 1, "-1": 0}, "capture_of_a_carrier": {"charge_before": 0, "captures": "electron", "zero_phonon_line_eV": 4.12, "relaxation_energy_eV": 1.12, "mean_phonon_energy_meV": 50, "huang_rhys_factor": 22.5, "classical_barrier_to_nonradiative_capture_eV": 2.0, "emission_peak_if_radiative_eV": 3.0, "emission_width_at_300_K_eV": 0.65}}, "structure": {"cell": {"a": 10.61}, "sites": [["Y", "8a", 0, 0, 0], ["Y", "24d", 0.2826, 0, 0.25], ["O", "48e", 0.0983, 0.1408, 0.6299]], "relaxed_in": "r²SCAN", "starting_structure": "a measured one from the Crystallography Open Database"}, "ground_state": {"method": "r²SCAN", "program": "our DFT code", "energy_above_hull_meV_per_atom": 0, "magnetic_order": "none"}, "notes_on_the_results": {"notes": ["Charges from +3 to −1 were calculated, in a supercell of 80 atoms whose images lie 10.6 Å apart. There, at one mean-value k-point, away from Γ, VASP relaxed 66 defect structures with PBEsol, and then, with r²SCAN, the best at each charge that the defect held. A relaxation stops, often at its first step in the second functional, once it is predicted to gain under 4 meV more in the first or 8 meV in the second, and that gain is counted. One that runs out of steps may have up to 50 meV left. The size correction (after Kumagai and Oba) uses a static permittivity of 12.8. Each of two sites of Y had its own search through the charges. The numbers here are for the site Y1, on which the defect costs least in r²SCAN, to within 0.05 eV, at a charge of 0.", "Aligned by the mean electrostatic potential, HSE06's valence-band top lies 0.74 eV below r²SCAN's, and its conduction-band bottom 0.24 eV above r²SCAN's, whose gap is 4.67 eV with the supercell's settings. Unless it is said below, a deep level stays put while those edges move, so its depth changes by that edge's shift.", "With r²SCAN, VASP also relaxed the states that are stable or nearly so in a larger supercell, of 160 atoms whose images lie 15.0 Å apart, and corrected them likewise. That changed their energies by +0.04 eV at +3, +0.04 eV at +2, −0.05 eV at +1, −0.01 eV at 0 with the hole trapped and +0.02 eV at −1. The results include those changes, while the structures, the relaxation that follows a capture and any other state's energy are the first cell's. Counting from the valence-band top, the first cell alone gave (+3/+2) at 0.72 eV; (+2/0) unsettled at 0.91 eV; (0/−1) at 1.50 eV.", "The charges' crossing (+2/−1) lies 1.10 eV above the valence-band top. At the level (0/−1) the hole is localised on a single O (one with 3 Y neighbours). Its energy is taken from the orbital that it empties, in the distorted cell with that orbital filled, since r²SCAN would spread it out, and moves with the valence-band top from r²SCAN to HSE06.", "At a charge of −1, it has 3 O at 1.60 to 1.63 Å, where Y had 6 O at 2.28 Å (of which 3 O are now 3.29 to 3.46 Å away), and lies 1.1 Å off the site. At a charge of +2, with one unpaired electron and 69% of the atoms' spin on two O, it has 4 O at 1.65 to 1.81 Å, where Y had 6 O at 2.28 Å (of which 2 O are now 2.69 to 3.08 Å away), and lies 0.8 Å off the site, and one O atom has moved 1.7 Å towards the defect's site, and two O have formed a bond of 1.43 Å. At a charge of +3, it has 4 O at 1.65 to 1.92 Å, where Y had 6 O at 2.28 Å (of which 2 O are now 2.77 Å away), and lies 0.9 Å off the site, and one O atom has moved 2.0 Å towards the defect's site, and two O have formed a bond of 1.48 Å. At a charge of 0 the defect has the localised hole. 74% of its orbital is on one O. The O's 3 bonds to Y, of 2.13 to 2.24 Å, lengthen by 0.14 Å.", "At a charge of +1 it or the atoms near it can rearrange, but the best such structure that was found misses being stable by 0.30 eV where it comes nearest: it has 4 O at 1.70 to 1.77 Å, where Y had 6 O at 2.28 Å (of which 2 O are now 2.60 to 3.41 Å away), and lies 0.7 Å off the site, and one O atom has moved 1.9 Å off its site, and two O have formed a bond of 1.52 Å.", "At a charge of 0 the defect can capture an electron from the conduction-band bottom, which frees 4.12 eV. The atoms then move, by 2.3 amu^½ Å in mass-weighted distance, and give 1.12 eV to phonons, so the emission peaks at 3.00 eV. Of that relaxation, 0.33 eV is the correction for the cell's size, mostly for the ions' polarisation beyond it. The motion and its forces are only those within the cell. By the forces that set off that motion, the phonons' mean energy is 50 meV, and so the Huang–Rhys factor is 22. That makes the band 0.56 eV wide at half its height in the cold, and 0.65 eV at 300 K. The two states' parabolas cross 2.0 eV up, which is the classical barrier to capture without light. Any error in HSE06's gap passes into these energies. Stiff modes rule the phonons' mean energy, so the Huang–Rhys factor is a lower bound. The electron is taken from its band's edge, though by this method it first traps itself in this crystal, by perhaps 0.41 eV, which would lower the zero-phonon line by as much. In our tests in GaN, this method's emission peaks were 0.15 to 0.9 eV too low.", "The levels on the other site are only for information, and are from r²SCAN's energies in the first supercell, counted from HSE06's valence-band top. On Y2 it costs 0.06 eV more in mid-gap, and has (+3/+2) at 0.73 eV; (+2/0) unsettled at 1.03 eV; (0/−1) at 1.54 eV.", "The closed shell at a charge of +1 came out unstable beside a stable open one, from whose structure it wasn't started. So a lower form or spin of it may have been missed, and its energy and levels aren't settled. By this method a hole also traps itself in the perfect crystal, by 0.51 eV, so no more than the rest of its depth binds it to the defect.", "These numbers aren't settled, and are only for information. The charges that came out stable are +3, +2, 0 and −1. With the Fermi level at the valence-band top, the formation energy came out at 3.06 eV at a charge of +1. Counted from the valence-band top, the runs put the level (+2/0) at 0.89 eV.", "O₂ is taken as no richer than at 1000 K and 1 bar, and all else is at 0 K. With the Fermi level less than 0.47 eV below the conduction-band bottom its energy is below zero, so it would form until it had pushed the Fermi level back.", "The level (+3/+2) lies inside r²SCAN's own valence band, and would leave the gap if it moved with that edge to HSE06's. This Be has no valence electron left to give once the defect's charge is −1, so at +3 the further holes are on the host's atoms. Only the nearest neighbours are listed, so longer bonds may be left out. An element's sites are numbered in the order in which the structure lists them. HSE06 often makes so wide a gap too narrow, by a few tenths of an eV or, in the widest, by over 2 eV, so levels may lie further from one edge or both than is given, and one just inside the true gap may be missed. The edges' error also passes into the formation energies of charged states, and of those with a shallow or localised carrier.", "This defect has no settled list of stable charges in r²SCAN, HSE06 or DD-RSH-CAM, so the functionals aren't compared on those, or on whether it has donor or acceptor levels. Of the levels that can be compared, (+3/+2) differs most: r²SCAN, HSE06 and DD-RSH-CAM put it 13%, 17% and 28% of the way up their gaps, and differ by 15% of the gap. Levels that aren't settled in r²SCAN, HSE06 or DD-RSH-CAM are left out of this comparison, and the functionals may differ more on those. These results aren't independent: each hybrid starts from r²SCAN's structures and spins and tries no other charge, and r²SCAN takes HSE06's band edges.", "Across a series of dopants on Y's site in this crystal, r²SCAN, HSE06 and DD-RSH-CAM mostly agree on the trend of the levels that all three give as values. Among 10 dopants, 11 pairs of those levels have the same charges and lie at least 5% of the gap apart in some functional, and all three put 9 of these pairs in the same order. That leaves out any level that one of them doesn't settle, on which they may agree less. On whether a dopant can turn positive, negative, both or neither anywhere in the gap, they agree for 6 of the 8 whose stable charges all three give.", "The remaining notes are on the crystal's structure and ground state.", "Only estimates put some other structures of this formula higher, so one may still be lower. They rest partly on a stored DFT result in ABINIT's r²SCAN, shifted by a fit to the scale of our DFT code's r²SCAN, and partly on structures that a learned potential relaxed, and DFT didn't."]}, "run_times": {"this_property": ["Our DFT code, r²SCAN single point (40 atoms, 3×3×3 k-mesh): 11 s on 4 vCPUs (Intel Xeon 6975P-C).", "Our DFT code, HSE06 single point with band energies (40 atoms, 2×2×2 k-mesh, bands at 2 k-points): 1.7 min on 16 vCPUs (AMD EPYC).", "Our DFT code, r²SCAN single point with band energies (40 atoms, 32 k-points, bands at 4 k-points): 79 s on 4 vCPUs (AMD EPYC 7R43).", "Our DFT code, r²SCAN DFPT Γ-point phonons, permittivity and Born charges with their ground state (40 atoms, 3×3×3 k-mesh, further k-points of its own for the field's response): 6 s on one H100 GPU.", "pydefect, finite-size charge corrections, 98 runs: 2 to 5 s each on 4 vCPUs, summing to 4.2 min.", "Its runs, timed or not, include those on the perfect crystal, and any on an element, but not those behind its hull of competing phases."]}}